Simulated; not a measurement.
{"material": "amorphous SiO₂/largely crystalline HfO₂ with an oxide layer of 75% Ce and 25% Gd", "family": "dipole layers between amorphous silica and largely crystalline hafnia", "design": {"dopant": "Ce", "codopant": "Gd", "share": 25}, "added_cations_1e14_per_cm2": {"Ce": 5.44, "Gd": 1.81}, "method": "Learned potentials made this structure. NEP89 quenched the two films, and PET-MAD relaxed them, and then, with every mass set to 25 u, melted the middle of the stack at 5000 K, held it at 3200 K for 4.5 ps, cooled it to 1400 K in 9 ps and then to 100 K, and relaxed it. r²SCAN in VASP at 420 eV (PAW, Γ point, dipole correction) then relaxed it for up to 12 steps, towards 0.12 eV/Å. Atoms tagged 0 stayed where the potentials put them, and those tagged 2 moved as one body. A threshold shift is the vacuum step of a blank, which is the same stack with a layer of HfO₂, less this stack's. The learned potential is poor for open 4f shells, so it melted Y in place of Gd, and only the DFT relaxation tells the two apart. There Gd is trivalent, with its 4f electrons held in the core, so their levels are left out of the gap. Our DFT code has no PAW file of Eu, Gd or Yb with 4f in the core, so VASP calculated these cells. The undoped ones are our DFT code's.", "check_against_measurements": "This method missed its check: for six elements, differences between mean shifts were 0.32 V off, where 0.25 was allowed and predicting no change gives 0.44. That supports a large change's direction, and not its size. The other quantities are unchecked. No measured shift was compared for Ce. Measured with Gd alone, in other stacks: about −0.35 V from a cap of unknown dose, though +0.11 V without the gate's silicon overlayer (Caraveo-Frescas et al., Applied Physics Letters, 2012).", "limits": "There is no silicon channel, gate metal or fixed charge, and the layer was put at the interface by hand. The potentials have no explicit long-range electrostatics. PET-MAD's energies favour large dipoles more than r²SCAN's do, so it probably exaggerates differences between layers. The slab's free faces can set its gap. The melt's height is fixed by an assumed volume for each oxide, which the added thickness mostly repeats.", "note": "This is one small glass. Its step scatters from glass to glass by 0.6 to 1.2 V, depending on the layer, so only the mean of many is a prediction. A state's shares are of its weight inside VASP's PAW spheres, and another division would give other shares.", "zero_of_the_shifts": "The blank only adds HfO₂ to HfO₂, which should shift nothing, yet its vacuum step lies 0.26 ± 0.05 V from that of the stack with no layer, for an unknown cause. So the zero of these shifts is unsure by about that much, and those from the blank were mostly more negative than the measured ones.", "threshold_shift_of_all_cells_V": {"mean": -0.508, "standard_error": 0.065, "cells": 121, "mean_from_the_stack_with_no_layer": -0.233}, "r2SCAN": {"vacuum_step_hafnia_less_silica_eV": -1.516, "slab_gap_eV": 0.82, "highest_filled_state_shares": {"Si": 0.01, "O": 0.75, "Hf": 0.0, "Ce": 0.24, "Gd": 0.0}, "lowest_empty_state_shares": {"Si": 0.0, "O": 0.02, "Hf": 0.01, "Ce": 0.98, "Gd": 0.0}, "threshold_shift_V": -0.011, "largest_force_left_eV_per_angstrom": 0.094, "dopants": {"Ce": {"effective_coordination_number": 4.51, "oxygen_bond_angstrom": 2.187, "share_of_its_oxygens_on_Si": 0.5, "share_of_its_oxygens_on_Hf": 0.46}, "Gd": {"effective_coordination_number": 5.04, "oxygen_bond_angstrom": 2.293, "share_of_its_oxygens_on_Si": 0.4, "share_of_its_oxygens_on_Hf": 0.6}}, "Si_O_Si_bridges": 40, "oxygens_on_one_Si": 16, "O_O_bonds": 0}, "structure_from_the_learned_potentials": {"cell_angstrom": [10.5, 10.5, 30.0], "elements": "Si Si O O Si O Si O Si Si O O O O O O Si O O Si O O Si O O O O O Si O O O O Si O O Si Si O O Si O Si Si O O Si Si O O O O O O Si O O O O O O O Si O O Si O Si Si O O Si O O O Hf Hf O Hf Hf O Hf Hf O O O O O O Hf O O O O O O O O O Hf Hf O O O Hf Hf O O O Hf O O O O Hf O Hf O O Hf Hf O Hf Hf Hf Hf O O O O O Hf O Hf O O O O O Hf O O O Hf Ce Ce O O O O O O O O O O O Gd O Ce Ce Ce O O Ce Gd O", "tags": "10101111000111100010000110110000000110011110001110101001110001100001000111221222111212212211122122212112111212222121112212112121112222112121112211111111111111111111111", "positions_angstrom": [[1.213, 4.585, 13.208], [3.743, 7.962, 6.391], [10.409, 7.712, 13.392], [6.683, 7.696, 8.286], [9.752, 6.684, 12.342], [1.303, 7.99, 9.633], [8.197, 10.195, 11.005], [2.715, 5.635, 9.45], [7.82, 4.75, 7.444], [2.595, 2.684, 7.72], [5.491, 1.182, 6.557], [4.781, 0.494, 11.017], [5.662, 7.499, 13.199], [6.481, 5.005, 12.463], [6.881, 9.821, 10.058], [7.615, 5.301, 8.962], [2.109, 6.927, 8.7], [10.08, 1.79, 8.557], [6.298, 6.885, 10.687], [6.416, 6.373, 9.17], [4.412, 10.348, 8.519], [3.906, 3.559, 8.04], [4.159, 0.345, 6.983], [8.566, 1.252, 10.904], [7.87, 9.705, 12.514], [9.396, 4.462, 7.281], [5.233, 1.358, 13.622], [4.826, 5.271, 17.158], [6.806, 7.455, 6.674], [1.114, 6.364, 7.568], [6.284, 1.548, 9.054], [2.072, 2.208, 9.157], [2.573, 7.153, 5.539], [4.028, 4.717, 9.161], [5.128, 5.672, 8.508], [10.207, 3.466, 10.39], [10.184, 8.17, 9.789], [6.64, 1.864, 7.488], [7.368, 5.939, 6.419], [5.715, 9.184, 15.17], [4.304, 0.584, 12.541], [10.253, 5.175, 12.649], [1.42, 1.558, 12.702], [9.496, 8.738, 6.746], [3.752, 9.564, 6.091], [1.523, 3.654, 7.047], [6.14, 4.371, 17.289], [0.547, 2.186, 9.845], [4.624, 4.073, 10.484], [0.493, 5.216, 5.351], [8.139, 6.894, 12.674], [6.892, 3.44, 7.211], [10.385, 1.788, 16.488], [9.544, 8.254, 8.307], [1.056, 6.641, 5.976], [9.796, 6.897, 10.731], [9.58, 9.454, 10.527], [0.825, 1.288, 11.208], [3.296, 7.754, 7.955], [2.926, 1.389, 6.83], [8.011, 1.134, 7.091], [3.067, 1.671, 12.468], [4.71, 8.507, 14.066], [10.473, 7.84, 5.794], [5.292, 7.533, 6.058], [9.605, 1.288, 7.063], [10.063, 10.273, 6.681], [5.573, 0.218, 9.659], [0.107, 3.94, 6.343], [7.954, 8.522, 6.204], [10.096, 2.412, 5.954], [6.588, 6.56, 12.248], [0.737, 2.149, 21.042], [7.978, 0.073, 20.206], [1.808, 3.992, 22.832], [8.528, 0.49, 24.214], [4.937, 4.007, 20.46], [4.526, 7.496, 22.638], [3.281, 0.493, 24.223], [5.942, 2.242, 23.113], [8.166, 7.183, 15.74], [1.284, 9.235, 19.072], [3.181, 4.897, 15.943], [9.779, 3.995, 22.628], [7.843, 1.622, 17.459], [9.778, 0.493, 22.632], [4.577, 2.246, 24.59], [4.075, 0.478, 16.358], [4.527, 0.496, 22.636], [0.695, 5.743, 23.114], [6.159, 3.244, 16.123], [2.21, 6.425, 17.021], [5.917, 2.169, 20.979], [9.776, 7.494, 22.628], [1.807, 7.494, 22.833], [5.675, 0.354, 18.906], [9.825, 2.245, 24.588], [7.385, 9.244, 24.637], [7.384, 5.738, 24.642], [6.92, 8.962, 19.415], [5.942, 9.243, 23.116], [0.004, 7.726, 18.508], [5.182, 7.918, 18.767], [2.134, 2.243, 24.649], [9.216, 0.079, 16.84], [9.879, 0.723, 20.536], [4.324, 4.712, 14.36], [2.136, 9.243, 24.648], [0.554, 9.575, 20.914], [3.28, 7.493, 24.225], [7.057, 0.492, 22.822], [4.527, 4.0, 22.638], [1.807, 0.493, 22.835], [5.41, 9.173, 20.977], [0.694, 2.242, 23.117], [3.464, 2.512, 20.407], [1.219, 6.097, 18.764], [1.147, 3.935, 18.696], [9.826, 9.239, 24.588], [8.531, 7.489, 24.214], [7.142, 1.784, 19.31], [7.384, 2.24, 24.637], [4.371, 0.596, 20.474], [4.297, 7.254, 20.452], [0.693, 9.242, 23.116], [8.62, 6.935, 17.679], [7.057, 3.993, 22.823], [7.609, 5.044, 17.491], [6.596, 2.608, 11.898], [3.038, 10.233, 19.383], [7.054, 7.49, 22.83], [3.28, 3.992, 24.224], [9.826, 5.74, 24.585], [8.53, 3.99, 24.213], [3.38, 5.189, 19.992], [2.486, 7.613, 19.594], [4.577, 5.743, 24.6], [1.974, 9.387, 16.983], [2.134, 5.743, 24.644], [1.788, 3.771, 20.537], [5.675, 5.816, 20.972], [8.978, 2.506, 19.673], [4.579, 9.245, 24.594], [5.94, 5.74, 23.121], [4.554, 3.802, 12.571], [4.073, 9.005, 17.1], [3.493, 7.891, 14.96], [7.992, 0.288, 15.22], [1.302, 0.486, 13.884], [7.794, 7.251, 19.461], [10.102, 5.523, 17.521], [1.492, 5.402, 14.622], [0.888, 5.547, 20.828], [7.95, 9.141, 17.681], [2.505, 4.679, 12.275], [0.89, 2.971, 13.364], [5.989, 3.522, 18.771], [1.931, 1.137, 15.857], [4.014, 9.582, 13.06], [8.225, 8.689, 14.35], [6.073, 1.194, 15.617], [9.663, 3.406, 17.673], [10.09, 9.172, 15.747], [2.614, 3.107, 16.237], [8.151, 3.306, 11.128], [1.234, 7.677, 15.25], [10.4, 0.194, 18.632]]}, "structure_after_r2SCAN": {"cell_angstrom": [10.5, 10.5, 30.0], "elements": "Si Si O O Si O Si O Si Si O O O O O O Si O O Si O O Si O O O O O Si O O O O Si O O Si Si O O Si O Si Si O O Si Si O O O O O O Si O O O O O O O Si O O Si O Si Si O O Si O O O Hf Hf O Hf Hf O Hf Hf O O O O O O Hf O O O O O O O O O Hf Hf O O O Hf Hf O O O Hf O O O O Hf O Hf O O Hf Hf O Hf Hf Hf Hf O O O O O Hf O Hf O O O O O Hf O O O Hf Ce Ce O O O O O O O O O O O Gd O Ce Ce Ce O O Ce Gd O", "tags": "10101111000111100010000110110000000110011110001110101001110001100001000111221222111212212211122122212112111212222121112212112121112222112121112211111111111111111111111", "positions_angstrom": [[1.098, 4.348, 13.129], [3.743, 7.962, 6.391], [10.288, 7.546, 13.377], [6.683, 7.696, 8.286], [9.682, 6.523, 12.289], [1.288, 7.971, 9.643], [8.139, 10.084, 11.029], [2.718, 5.637, 9.451], [7.82, 4.75, 7.444], [2.595, 2.684, 7.72], [5.491, 1.182, 6.557], [4.737, 0.407, 11.018], [5.61, 7.304, 13.242], [6.414, 4.836, 12.416], [6.855, 9.787, 10.023], [7.615, 5.301, 8.962], [2.109, 6.927, 8.7], [10.08, 1.79, 8.557], [6.249, 6.832, 10.699], [6.416, 6.373, 9.17], [4.412, 10.348, 8.519], [3.906, 3.559, 8.04], [4.159, 0.345, 6.983], [8.533, 1.138, 11.003], [7.719, 9.522, 12.493], [9.396, 4.462, 7.281], [5.109, 1.133, 13.638], [4.616, 5.021, 17.129], [6.806, 7.455, 6.674], [1.114, 6.364, 7.568], [6.284, 1.548, 9.054], [2.072, 2.208, 9.157], [2.573, 7.153, 5.539], [4.028, 4.717, 9.161], [5.128, 5.672, 8.508], [10.181, 3.398, 10.438], [10.165, 8.103, 9.791], [6.64, 1.864, 7.488], [7.368, 5.939, 6.419], [5.506, 8.961, 15.22], [4.204, 0.377, 12.524], [10.164, 5.01, 12.601], [1.286, 1.349, 12.653], [9.496, 8.738, 6.746], [3.752, 9.564, 6.091], [1.523, 3.654, 7.047], [5.907, 4.101, 17.278], [0.543, 2.165, 9.841], [4.626, 4.078, 10.482], [0.493, 5.216, 5.351], [8.072, 6.714, 12.617], [6.892, 3.44, 7.211], [10.085, 1.532, 16.512], [9.544, 8.254, 8.307], [1.056, 6.641, 5.976], [9.793, 6.789, 10.693], [9.519, 9.332, 10.586], [0.786, 1.156, 11.126], [3.296, 7.754, 7.955], [2.926, 1.389, 6.83], [8.011, 1.134, 7.091], [2.944, 1.425, 12.513], [4.572, 8.274, 14.056], [10.473, 7.84, 5.794], [5.292, 7.533, 6.058], [9.605, 1.288, 7.063], [10.063, 10.273, 6.681], [5.561, 0.205, 9.656], [0.107, 3.94, 6.343], [7.954, 8.522, 6.204], [10.096, 2.412, 5.954], [6.512, 6.391, 12.231], [0.36, 1.794, 20.972], [7.639, -0.257, 20.161], [1.392, 3.632, 22.75], [8.111, 0.13, 24.132], [4.546, 3.657, 20.36], [4.11, 7.136, 22.557], [2.864, 0.133, 24.142], [5.525, 1.882, 23.032], [8.063, 6.897, 15.708], [0.986, 8.878, 19.03], [3.048, 4.663, 15.82], [9.362, 3.635, 22.546], [7.5, 1.291, 17.433], [9.361, 0.134, 22.55], [4.16, 1.886, 24.508], [3.816, 0.224, 16.337], [4.11, 0.136, 22.554], [0.278, 5.383, 23.032], [6.006, 3.03, 16.067], [2.006, 6.067, 16.995], [5.547, 1.831, 20.904], [9.359, 7.134, 22.547], [1.391, 7.135, 22.752], [5.349, 0.009, 18.848], [9.409, 1.885, 24.506], [6.969, 8.884, 24.556], [6.968, 5.378, 24.561], [6.625, 8.632, 19.359], [5.525, 8.883, 23.034], [-0.228, 7.371, 18.4], [4.885, 7.622, 18.715], [1.718, 1.883, 24.567], [8.931, -0.194, 16.843], [9.543, 0.352, 20.474], [4.234, 4.645, 14.288], [1.719, 8.883, 24.566], [0.2, 9.209, 20.848], [2.863, 7.133, 24.144], [6.64, 0.132, 22.74], [4.11, 3.64, 22.556], [1.39, 0.133, 22.754], [5.065, 8.821, 20.915], [0.278, 1.882, 23.035], [3.107, 2.141, 20.355], [0.995, 5.718, 18.695], [0.782, 3.544, 18.645], [9.41, 8.879, 24.506], [8.114, 7.129, 24.133], [6.801, 1.438, 19.286], [6.967, 1.88, 24.555], [4.037, 0.257, 20.417], [3.986, 6.954, 20.386], [0.277, 8.882, 23.035], [8.397, 6.652, 17.648], [6.641, 3.633, 22.742], [7.367, 4.775, 17.549], [6.479, 2.435, 11.927], [2.725, 9.872, 19.347], [6.637, 7.131, 22.748], [2.863, 3.632, 24.143], [9.409, 5.38, 24.503], [8.113, 3.63, 24.131], [2.995, 4.784, 19.826], [2.178, 7.262, 19.574], [4.16, 5.384, 24.518], [1.75, 9.042, 16.975], [1.717, 5.383, 24.563], [1.427, 3.4, 20.488], [5.262, 5.454, 20.896], [8.63, 2.155, 19.612], [4.162, 8.885, 24.512], [5.523, 5.38, 23.039], [4.492, 3.583, 12.535], [3.855, 8.777, 17.063], [3.315, 7.671, 14.916], [7.762, 0.026, 15.2], [1.08, 0.243, 13.798], [7.526, 6.958, 19.42], [9.853, 5.197, 17.456], [1.389, 5.17, 14.539], [0.559, 5.18, 20.746], [7.66, 8.843, 17.639], [2.395, 4.369, 12.2], [0.746, 2.747, 13.355], [5.692, 3.193, 18.713], [1.651, 0.908, 15.791], [3.952, 9.352, 13.001], [8.095, 8.465, 14.303], [5.866, 0.95, 15.623], [9.299, 3.147, 17.658], [9.877, 8.988, 15.74], [2.541, 2.839, 16.02], [8.029, 3.168, 11.091], [1.024, 7.41, 15.278], [10.111, -0.165, 18.59]]}, "run_times": ["melt and quench of 2 cells with the learned potential PET-MAD, 64 runs (167 atoms): 2,707 to 6,148 s each on 4 vCPUs (AMD EPYC, Intel Xeon).", "r²SCAN relaxation in VASP, 127 runs (167 atoms): 1,610 to 22,745 s each on 16 vCPUs (AMD EPYC, Intel Xeon).", "HSE06 single point in VASP, 4 runs (167 atoms): 1,684 to 2,945 s each on 16 vCPUs (AMD EPYC, Intel Xeon).", "r²SCAN relaxation in VASP, with no result as it passed its time limit: 24,004 s on 16 vCPUs (Intel Xeon)."]}